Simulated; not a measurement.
{"formula": "SrCoOsO6", "space_group": "P312", "property": "Bader charges", "method": {"name": "r²SCAN+U (U = 2.3 eV on Co), with Bader's analysis of the density", "program": "our DFT code", "known_error": "In our tests on over 100 crystals, our DFT code's and VASP's mean charges of an element differed by 0.01 e in the median, and by about 0.3 e at most, in perchlorates, where our DFT code's match a calculation with all the electrons."}, "notes": ["A Bader charge is not an oxidation state: in a salt it's usually smaller, and in an alloy it also counts how the atoms share the space.", "Our own script averages the atoms' charges, and gives any maximum of the density on a bond between two like atoms of a non-metal or metalloid to those atoms.", "The values leave out spin–orbit coupling.", "The remaining notes are on the crystal's structure and ground state.", "The magnetic orders were compared without spin–orbit coupling, which is strong on Os, and can change which is lowest.", "r²SCAN+U can choose the wrong magnetic order, or give one to a crystal that really has none."], "caution": "The crystal's structure or ground state is in some doubt; see the notes after the results.", "structure": {"cell": {"a": 5.05, "c": 5.308}, "sites": [["Sr", "1a", 0, 0, 0], ["Co", "1d", "1/3", "2/3", 0.5], ["Os", "1f", "2/3", "1/3", 0.5], ["O", "6l", -0.0002, 0.3869, 0.6972]], "relaxed_in": "r²SCAN+U (U = 2.3 eV on Co)", "starting_structure": "a calculated one from the Alexandria database"}, "values": {"mean_charges_e": {"Sr": 1.72, "Co": 1.56, "Os": 2.72, "O": -1.0}, "mean_basin_volumes_Å3": {"Sr": 17.6, "Co": 7.0, "Os": 9.6, "O": 13.8}}, "ground_state": {"method": "r²SCAN+U", "program": "our DFT code", "energy_above_hull_meV_per_atom": 20, "magnetic_order": "antiferromagnetic"}, "notes_on_the_results": {"notes": ["The remaining notes are on the crystal's structure and ground state.", "The crystal has moments on Os, which has no U, and in our tests on such compounds the gap in r²SCAN+U was typically a third of HSE06's."]}, "run_times": {"this_property": ["Our DFT code, r²SCAN+U single point with Bader charges (18 atoms, 256 k-points, spin-polarised): 97 s on 16 vCPUs (Intel Xeon)."]}}